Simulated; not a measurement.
{"formula": "Na3B7O12", "space_group": "P-1", "property": "effective masses", "method": {"name": "r²SCAN without spin–orbit coupling or phonons, as the bare bands' conductivity masses, averaged over each edge's carriers at 300 K", "program": "The DFT code and BoltzTraP2 26.3.1", "known_error": "We have no test on bands as narrow as its holes', whose masses depend strongly on the functional, and whose real carriers often hop as small polarons, while in our tests the electrons' masses of 12 semiconductors were 8% off HSE06's."}, "notes": ["A carrier's mass is the harmonic mean over directions.", "The distance to the next band is the least at one k-point, among the states within 0.1 eV of the edge.", "Values are capped at 50 mₑ. A heavier mass is only rough, and the interpolation's noise can make it far too light.", "Coordinates of k are in the reciprocal axes of the conventional cell.", "The remaining notes are on the crystal's structure and ground state.", "The gap in r²SCAN is typically 20 to 30% too narrow, by our tests."], "values": {"electron_mass_mₑ": 0.66, "electron_masses_by_direction_mₑ": {"at 10° from the normal to the ab plane": 0.59, "at 12° from [110]": 0.7, "at 23° from [1−10]": 0.72}, "electron_density_of_states_mass_mₑ": 0.66, "effective_density_of_conduction_states_at_300_K_per_cm3": 1.3e+19, "conduction_bottom_at": "Γ", "distance_to_the_next_conduction_band_eV": 1.52, "hole_mass_mₑ": 12, "hole_masses_by_direction_mₑ": {"along [110]": 5.7, "at 17° from c": 16, "at 22° from [1−10]": "over 50"}, "hole_density_of_states_mass_mₑ": 12, "effective_density_of_valence_states_at_300_K_per_cm3": 9.8e+20, "valence_top_at": "near k = (0.23, 0.31, −0.42)", "distance_to_the_next_valence_band_eV": 0.04}, "structure": {"cell": {"a": 6.649, "b": 8.226, "c": 8.867, "alpha": 95.55, "beta": 100.54, "gamma": 99.5}, "sites": [["Na", "2i", 0.0514, 0.0811, 0.2882], ["Na", "2i", 0.2659, 0.2293, 0.9786], ["Na", "2i", 0.4322, 0.268, 0.6638], ["B", "2i", 0.0989, 0.731, 0.2463], ["B", "2i", 0.1586, 0.4504, 0.2936], ["B", "2i", 0.1881, 0.4947, 0.725], ["B", "2i", 0.2729, 0.8708, 0.0487], ["B", "2i", 0.2886, 0.8468, 0.527], ["B", "2i", 0.4021, 0.9538, 0.8086], ["B", "2i", 0.4888, 0.3052, 0.3061], ["O", "2i", 0.045, 0.5946, 0.6839], ["O", "2i", 0.0994, 0.8154, 0.1067], ["O", "2i", 0.1242, 0.3375, 0.7595], ["O", "2i", 0.1735, 0.8572, 0.3846], ["O", "2i", 0.219, 0.5979, 0.2433], ["O", "2i", 0.2396, 0.9221, 0.9052], ["O", "2i", 0.2756, 0.3315, 0.3165], ["O", "2i", 0.2837, 0.9614, 0.65], ["O", "2i", 0.3946, 0.5411, 0.7325], ["O", "2i", 0.4122, 0.7305, 0.5431], ["O", "2i", 0.4638, 0.1655, 0.1883], ["O", "2i", 0.4706, 0.8771, 0.1342]], "relaxed_in": "r²SCAN", "starting_structure": "a measured one from the Crystallography Open Database"}, "ground_state": {"method": "r²SCAN", "program": "dft", "energy_above_hull_meV_per_atom": 0, "magnetic_order": "none"}, "notes_on_the_results": {"notes": ["Holes, whose edge lies at a point near k = (0.23, 0.31, −0.42): 5.74 mₑ along [110], 15.6 at 17° from c and 120 at 22° from [1−10], with a harmonic mean of 12.2. Their density-of-states mass, with all bands and valleys, is 11.5 mₑ. At the edge's own wavevector, the next band lies 0.22 eV lower. Among the states within 0.1 eV of the edge, that vertical distance falls to about 0.04 eV."]}, "run_times": {"this_property": ["r²SCAN single point with band energies, 5 runs (44 atoms, 24 k-points): from 18 s (bands at 68 k-points) to 51 s (bands at 320 k-points) on 16 vCPUs (AMD EPYC), summing to 3.2 min.", "BoltzTraP2, band interpolation and Boltzmann transport (44 atoms, 5 bands, 545 irreducible k-points): 6 s on 4 vCPUs (AMD EPYC).", "Together these used 52 vCPU-minutes."]}}